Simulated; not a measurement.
{"formula": "RbHgF3", "space_group": "Pm-3m", "property": "orbital make-up of the electronic states", "method": {"name": "r²SCAN, with Löwdin's projections of the states", "program": "our DFT code", "known_error": "In our tests on 61 crystals, our DFT code and VASP agreed within 0.05 eV on a centre and 1 point on a share nine times in ten, but another choice of orbitals often changes a share by 10 to 60% of itself, and typically moves a centre by 0.1 eV, or by 0.3 for an early metal's d and 0.7 for a metal's p."}, "notes": ["Our DFT code projects the states on free atoms' orbitals, made orthogonal by Löwdin's method, and our own script averages over energy, so counts and shares are approximate.", "A shell's centre is the mean energy of the middle 80% of its filled states, over all its element's atoms, and its marks are the means around their 10% and 90% points. Its count includes its share of the bonds, so a formally empty shell has one too.", "What a shell has below the lowest energy that is counted, as in the 2s bands of N, O and F, is left out, so its count can be short.", "Energies are from the valence-band top, and states are counted down to −12 eV, or −17 for Rb 4p and Hg 5d. A shell may have gaps between its marks, so its centre is a mean and needn't be a level. Weight in a distant band can pull a mark far out, and the centre too.", "The shares of the highest filled and the lowest empty state are means over any states that are degenerate with them. Those within 0.3 eV can differ, since a flatter band nearby can outweigh that state.", "These states are calculated without spin–orbit coupling, which would split Hg 5d and Rb 4p.", "The remaining notes are on the crystal's structure and ground state.", "A real form can lie above another if it is made at high pressure or temperature. DFT can also misrank two forms, as r²SCAN puts rutile above anatase, and hcp Co above bcc.", "The gap of a halide in r²SCAN is typically 25 to 35% too narrow, by our tests.", "With spin–orbit coupling a gap in r²SCAN is usually too narrow, so it needn't be nearer the real one than the gap without."], "caution": "Some of these results are doubtful; see the notes after them.", "values": {"filled_shells": {"Rb 4p": {"electrons_per_atom": 6.0, "centre_eV": -9.24, "lower_mark_eV": -9.3, "upper_mark_eV": -9.2}, "Hg 5d": {"electrons_per_atom": 9.9, "centre_eV": -4.49, "lower_mark_eV": -6.1, "upper_mark_eV": -1.8}, "F 2p": {"electrons_per_atom": 5.8, "centre_eV": -3.01, "lower_mark_eV": -5.5, "upper_mark_eV": -1.8}}, "shares_within_0.3_eV_of_the_valence_band_top_percent": {"F 2p": 61, "Hg 5d": 38, "the rest": 1}, "shares_within_0.3_eV_of_the_conduction_band_bottom_percent": {"F 2p": 3, "the rest": 97}, "shares_of_the_highest_filled_state_percent": {"F 2p": 62, "Hg 5d": 38}, "shares_of_the_lowest_empty_state_percent": {"the rest": 100}}, "structure": {"cell": {"a": 4.539}, "sites": [["Rb", "1a", 0, 0, 0], ["Hg", "1b", 0.5, 0.5, 0.5], ["F", "3c", 0, 0.5, 0.5]], "relaxed_in": "r²SCAN", "starting_structure": "a measured one from the Crystallography Open Database"}, "ground_state": {"method": "r²SCAN", "program": "our DFT code", "energy_above_hull_meV_per_atom": 11, "magnetic_order": "none"}, "notes_on_the_results": {"notes": ["The highest energy at which Rb 4p holds most of the states is −9.11 eV, and the next band begins 2.55 eV above that.", "The rest of the states lies in shells that aren't named, such as most elements' outer s, or in no orbital, as between the atoms. At the conduction-band bottom it is so large that the named shells are a poor description. Most metals' empty p shells aren't projected on, so their neighbours' counts and shares take in part of that weight.", "The remaining notes are on the crystal's structure and ground state.", "The crystal lies 11 meV per atom above another structure of this formula, one built by analogy with a form of KCdF₃, in space group Pnma."]}, "run_times": {"this_property": ["Our DFT code, r²SCAN single point with density of states (5 atoms, 6×6×6 k-mesh, 12×12×12 k-mesh for the density of states): 7 s on 4 vCPUs (AMD EPYC)."]}}